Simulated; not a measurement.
{"formula": "Y3PtIn3Ge2", "space_group": "P-62m", "property": "relaxed structure and formation energy", "method": {"name": "r²SCAN", "program": "dft", "known_error": "On alloys and other crystals with few anions or none in our tests, it missed measured formation enthalpies by 0.05 eV per atom and volumes by 1.5% on average. Its competing phases and elements may have used any of our builds. Put on one zero, their energies agreed within 0.13 meV per atom in nine of ten, but about one magnetic run in fifty ended in another state."}, "notes": ["A learned potential took the relaxation's first steps, and DFT finished it. No distortion of lower symmetry was looked for, except any that an order of spins or orbitals brings, so the crystal may be unstable against one.", "The values with spin–orbit coupling rest on a further run, with no atom moved. All the others leave it out.", "The hull is built from a list of measured and predicted phases of these elements, in the same method. Most of those were relaxed by a learned potential and then loosely by DFT, which in a few left the potential's cell as it was.", "In our tests the cohesive energies of 22 transition metals missed by 0.4 eV per atom on average, and a compound carries its elements' errors in proportion.", "The states at the Fermi level are averaged over about 0.1 eV.", "The formation energy is relative to hcp Y (ferromagnetic in r²SCAN, unlike the real metal; the moments lower that metal by about 40 meV per Y atom), fcc Pt, tetragonal In and diamond Ge.", "Our list of phases has no other structure of this formula, so none was compared."], "structure": {"cell": {"a": 7.319, "c": 4.313}, "sites": [["Y", "3f", 0.4072, 0, 0], ["Pt", "1a", 0, 0, 0], ["In", "3g", 0.7555, 0, 0.5], ["Ge", "2d", "1/3", "2/3", 0.5]], "relaxed_in": "r²SCAN", "before_relaxation": {"source": "a calculated one from the Alexandria database", "space_group": "P-62m", "cell": {"a": 7.388, "c": 4.32}, "sites": [["Y", "3f", 0.4067, 0, 0], ["Pt", "1a", 0, 0, 0], ["In", "3g", 0.7546, 0, 0.5], ["Ge", "2d", "1/3", "2/3", 0.5]]}}, "values": {"formation_energy_eV_per_atom": -0.852, "energy_above_hull_meV_per_atom": 12, "cohesive_energy_eV_per_atom": 4.52, "band_gap_eV": 0.0, "states_at_fermi_level_per_eV_per_atom": 0.45, "unenhanced_sommerfeld_coefficient_mJ_per_K2_per_mol_of_atoms": 1.05, "density_g_per_cm3": 7.9, "volume_Å3_per_atom": 22.23, "magnetic_order": "none", "formation_energy_with_spin_orbit_eV_per_atom": -0.85, "band_gap_with_spin_orbit_eV": 0.0, "states_at_fermi_level_with_spin_orbit_per_eV_per_atom": 0.45, "dimensions_of_bonding": 3, "is_polar": false, "nearest_neighbours_Å": {"Pt–In": 2.8, "In–Ge": 2.82, "Y–Pt": 2.98}, "neighbours": {"Y": "1 Pt at 2.98 Å, 4 Ge at 3.09 Å and 6 In (2 at 3.34 and 4 at 3.38 Å)", "Pt": "6 In at 2.80 Å and 3 Y at 2.98 Å", "In": "2 Pt at 2.80 Å, 2 Ge at 2.82 Å, 2 In at 3.10 Å and 6 Y (2 at 3.34 and 4 at 3.38 Å)", "Ge": "3 In at 2.82 Å and 6 Y at 3.09 Å"}, "shortest_distances_of_other_pairs_Å": {"Y–Y": 3.84}, "lowest_mixture_of_other_formulas": [{"formula": "YIn3", "space_group": "Pm-3m", "share_of_atoms": 0.444, "formation_energy_eV_per_atom": -0.528, "structure_is_from": "the Materials Project"}, {"formula": "Y3Pt2Ge3", "space_group": "Cmcm", "share_of_atoms": 0.444, "formation_energy_eV_per_atom": -1.174, "structure_is_from": "Alexandria"}, {"formula": "YGe", "space_group": "Cmcm", "share_of_atoms": 0.111, "formation_energy_eV_per_atom": -0.977, "structure_is_from": "the Materials Project"}], "energy_above_that_mixture_meV_per_atom": 12}, "notes_on_the_results": {"notes": ["The relaxed crystal is itself among the listed phases, one from Alexandria.", "No lower state came from starting with parallel spins."]}, "run_times": {"relaxation_and_ground_state": ["The learned potential PET-MAD, first guess at the structure, which DFT may not use (9 atoms): 14 s on 4 vCPUs (AMD EPYC).", "r²SCAN single point, 5 runs (9 atoms): from 7 s (200 k-points, light settings) to 26 s (588 k-points) on 4 vCPUs (AMD EPYC), summing to 93 s.", "r²SCAN relaxation (9 atoms, 225 k-points, 5 steps): 26 s on 4 vCPUs (AMD EPYC).", "r²SCAN relaxation (9 atoms, 588 k-points, 4 steps): 13 s on 16 vCPUs (AMD EPYC).", "r²SCAN single point with band energies (9 atoms, 243 k-points, bands at 116 k-points): 10 s on 16 vCPUs (AMD EPYC).", "r²SCAN single point with density of states (9 atoms, 112 k-points, 896-point k-mesh for the density of states): 25 s on 4 vCPUs (AMD EPYC).", "r²SCAN+SOC single point with density of states (9 atoms, 112 k-points, 896-point k-mesh for the density of states): 22 s on 16 vCPUs (AMD EPYC).", "Together these used 23 vCPU-minutes."]}}